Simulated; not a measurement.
{"formula": "Sr2Mg4SnGe3", "space_group": "P-4m2", "property": "plasma frequency and Fermi velocity", "method": {"name": "r²SCAN", "program": "The DFT code and BoltzTraP2 26.3.1", "known_error": "In our tests on 28 metals, its plasma frequencies missed the measured ones by 13% in the median and were mostly too high, most of all in the magnets Fe and FeSn, at 1.7 and 2.6 times the measured."}, "notes": ["BoltzTraP2 interpolated the bands from 10332 irreducible k-points. The sums over the Fermi surface are at 300 K, without spin–orbit coupling. The plasma frequency is Drude's, unscreened. All electrons are taken to have one mean free path λ, which isn't calculated. Correlations that make electrons heavier are left out."], "structure": {"cell": {"a": 4.606, "c": 11.504}, "sites": [["Sr", "2g", 0, 0.5, 0.247], ["Mg", "1a", 0, 0, 0], ["Mg", "1b", 0.5, 0.5, 0], ["Mg", "2g", 0, 0.5, 0.6426], ["Sn", "1c", 0.5, 0.5, 0.5], ["Ge", "1d", 0, 0, 0.5], ["Ge", "2g", 0, 0.5, 0.8675]], "relaxed_in": "r²SCAN", "starting_structure": "a calculated one from the Alexandria database"}, "values": {"plasma_frequency_eV": 4.22, "rms_fermi_velocity_1e5_m_per_s": 9.28, "resistivity_times_mean_free_path_1e-16_ohm_m2": 32.3, "lowest_plasma_frequency_eV": 0.69, "highest_plasma_frequency_eV": 5.14, "resistivity_times_mean_free_path_along_best_axis_1e-16_ohm_m2": 22.2, "resistivity_times_mean_free_path_along_worst_axis_1e-16_ohm_m2": 366}, "ground_state": {"method": "r²SCAN", "program": "dft", "energy_above_hull_meV_per_atom": 44, "magnetic_order": "none"}, "notes_on_the_results": {"notes": ["The plasma frequency is 5.14 eV in the ab plane and 0.69 along c, with a root mean square of 4.22. On their own k-mesh, these sums have 0.19 states per eV and atom at the Fermi level.", "The resistivity times λ is 22.2 × 10⁻¹⁶ Ω m² in the ab plane and 366 along c, with a harmonic mean of 32.3."]}, "run_times": {"this_property": ["r²SCAN single point with band energies (10 atoms, 196 k-points, bands at 40 k-points): 26 s on 4 vCPUs (AMD EPYC).", "r²SCAN single point with band energies, 16 runs (10 atoms, 196 k-points): from 12 s (bands at 225 k-points) to 93 s (bands at 2,583 k-points) on 16 vCPUs (AMD EPYC), summing to 11 min.", "BoltzTraP2, band interpolation and Boltzmann transport, 5 runs (10 atoms, 5 bands): from 7 s (40 irreducible k-points) to 17 s (1,350 irreducible k-points) on 4 vCPUs (Intel Xeon), summing to 48 s.", "BoltzTraP2, band interpolation and Boltzmann transport, 2 runs (10 atoms, 5 bands): 82 s (3,705 irreducible k-points) and 11 min (10,332 irreducible k-points) on 32 vCPUs (AMD EPYC).", "Together these used 9.6 vCPU-hours."]}}